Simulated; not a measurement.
{"formula": "KZn4P3", "space_group": "R-3m", "property": "point defect", "of": {"defect": "Ni on Zn's site", "site": ["Zn", "6c", 0, 0, 0.1964]}, "method": {"name": "DD-RSH-CAM supercell at one k-point, with the atoms held where r²SCAN left them after a search in PBEsol, and corrected for its size", "program": "VASP 6.6.1, with our DFT code for the band gap and the permittivities, and pydefect 0.10.1 for the correction", "known_error": "Only four levels of V to Ni in semiconductors were checked, which were 0.5 eV from measured ones on average and up to 1.2."}, "notes": ["Where Ni has a partly filled d or f shell, its levels are less sure, since its structures and spins come from semilocal functionals, and a hybrid too can misplace such a shell.", "An electron that might trap itself beside it wasn't sought. Only the nearest neighbours are listed, so longer bonds may be left out."], "caution": "Some of these results are doubtful; see the notes after them.", "values": {"host_band_gap_eV": 1.41, "stable_charges": [0, -1], "transition_levels": [{"charges": "0/-1", "above_valence_band_eV": 0.94, "below_conduction_band_eV": 0.47}]}, "structure": {"cell": {"a": 4.015, "c": 34.23}, "sites": [["K", "3a", 0, 0, 0], ["Zn", "6c", 0, 0, 0.1964], ["Zn", "6c", 0, 0, 0.4134], ["P", "3b", 0, 0, 0.5], ["P", "6c", 0, 0, 0.265]], "relaxed_in": "r²SCAN", "starting_structure": "a measured one from the Crystallography Open Database"}, "ground_state": {"method": "r²SCAN", "program": "our DFT code", "energy_above_hull_meV_per_atom": 0, "magnetic_order": "none"}, "notes_on_the_results": {"notes": ["Charges from +2 to −2 were calculated, in a supercell of 56 atoms whose images lie 10.6 Å apart. There, at one mean-value k-point, away from Γ, VASP relaxed 25 defect structures with PBEsol, and then, with r²SCAN, the best at each charge that the defect held. A relaxation stops, often at its first step in the second functional, once it is predicted to gain under 4 meV more in the first or 8 meV in the second, and that gain is counted. One that runs out of steps may have up to 50 meV left. The size correction (after Kumagai and Oba) uses a static permittivity of 18 to 29 by axis. Of two sites it is on the one that is lowest at a charge of 0, by 0.56 eV in PBEsol. Its other charges were started only there, and on another site its levels may differ.", "VASP then ran DD-RSH-CAM on five of the defect's structures and on the perfect cell, with the atoms held. Those are the states that were stable in r²SCAN or might become so, with any other spin that lay lowest in PBEsol but that neither of the two could hold, and the hybrid hasn't tested any other charge. The valence-band top is the perfect cell's highest level, moved by r²SCAN's step from its k-point to the true top, and the gap of 1.4 eV is DD-RSH-CAM's by our DFT code. DD-RSH-CAM's share of exact exchange falls from 100% at short range to 11% at long range, which is the inverse of the crystal's electronic permittivity, and is half way between at 0.4 Å.", "As the Fermi level rises through the gap, the defect's charge goes from 0 to −1. (0/−1) lies 0.94 eV above the valence-band top and 0.47 eV below the conduction-band bottom. No positive state was found to be stable in the gap (though the crossing (+1/0) lies only 0.12 eV inside the valence band).", "Counting from the valence-band top, the study from r²SCAN's energies, in HSE06's gap of 1.2 eV, has (0/−1) at 0.07 eV; (−1/−2) at 0.83 eV. That puts (0/−1) 1.12 eV and (−1/−2) 0.37 eV below HSE06's conduction-band bottom.", "At a charge of 0, with two unpaired electrons and 91% of the atoms' spin on one Ni, it has 4 P at 2.35 to 2.44 Å and 3 Zn at 2.71 to 2.76 Å, where Zn had 4 P at 2.35 to 2.53 Å, and lies 0.3 Å off the site. At a charge of −1, with one unpaired electron and 94% of the atoms' spin on one Ni, it has 4 P at 2.35 to 2.47 Å and 3 Zn at 2.62 to 2.69 Å, where Zn had 4 P at 2.35 to 2.53 Å, and lies 0.4 Å off the site.", "At a charge of +1, DD-RSH-CAM leaves a force of 1.1 eV/Å, net of any in the perfect cell, on an atom of a localised state that misses being stable by 0.12 eV, so that state might gain up to some tenths of an eV by relaxing.", "The remaining notes are on the crystal's structure and ground state.", "Learned potentials relaxed some other structures of this formula and put them higher, and DFT didn't calculate them, so one may still be lower.", "At its size, the gap in r²SCAN is typically 20 to 40% too narrow, by our tests, and can be under half the real one."]}, "run_times": {"this_property": ["Our DFT code, r²SCAN DFPT permittivity and Born charges with their ground state (8 atoms, 169 k-points, 512-point k-mesh for the density and further k-points of its own for the field's response): 44 s on 16 vCPUs (AMD EPYC).", "Our DFT code, RPA@r²SCAN dielectric matrix at one q-point with its ground state (8 atoms, 4 k-points, 665 empty bands, 150 eV screening cutoff): 12 s on 16 vCPUs (Intel Xeon).", "Our DFT code, DD-RSH-CAM single point (8 atoms, 98 k-points): 33 s on 16 vCPUs (Intel Xeon).", "Our DFT code, DD-RSH-CAM's screened stand-in single point with band energies (8 atoms, 98 k-points, bands at 1 k-point): 22 s on 16 vCPUs (AMD EPYC).", "Our DFT code, r²SCAN single point (8 atoms, 100 k-points): 7 s on 4 vCPUs (Intel Xeon).", "Our DFT code, HSE06 single point with band energies (8 atoms, 98 k-points, bands at 1 k-point): 18 s on 16 vCPUs (AMD EPYC).", "Our DFT code, r²SCAN single point with band energies (8 atoms, 98 k-points, bands at 4 k-points): 7 s on 4 vCPUs (Intel Xeon).", "Our DFT code, r²SCAN DFPT Γ-point phonons, permittivity and Born charges with their ground state (8 atoms, 169 k-points, 512-point k-mesh for the density and further k-points of its own for the field's response): 2.1 min on 16 vCPUs (Intel Xeon).", "pydefect, finite-size charge corrections, 30 runs: 2 to 3 s each on 4 vCPUs, summing to 73 s.", "Its runs, timed or not, include those on the perfect crystal, and the semilocal search for the defect's structures."]}}